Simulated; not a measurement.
{"series": "Thermal ALD on Cu(111) with Al(CH3)3", "what_changes": "the metal's precursor", "about": "These values are gathered from the members' own records, and the series may have further members that aren't given here. A pair of members is compared in the methods that have both. The methods disagree on it if two put it in opposite orders, each by more than any stated margin, and it's otherwise too close to tell if one is within that margin. Signs are counted likewise. A percentage is null where the mean size is within the margin. Agreement between methods doesn't show that they're right.", "quantities": [{"quantity": "the lowest temperature at which the film grows, limited or not, in K", "methods_and_checks": ["Doses are 10 Pa of the precursor for 2 s and 100 Pa of each co-reactant for 10 s. optB88-vdW is close kin to rev-vdW-DF2, and RPBE has no dispersion, which can give a molecule a false barrier to landing. The model has only the film's own surface and buries free carbon only where a quantity says so, so it can miss the decomposition that ends a real window. It assumes that by-products never return, so that an uphill cycle can run, that a dose of Si or B limits itself, and that just one layer of a compound film can react in a cycle, and mixes freely. It also assumes that H and a co-reactant's own species don't crowd the precursor's, though in DFT's layers they do. Many windows rest on that, so a note gives rev-vdW-DF2's value with shared crowding where it differs. Each cycle has its own list of steps, whose choice can change a carbon-bearing precursor's growth hundreds of times, and decide whether there is any. A full layer can jam, since a step's products need their whole size in it, which can give a false lack of growth. Growth counts as the film's where it's near its composition, the precursor doesn't go on depositing with its residues, and no one foreign solid stays favoured, with over one atom a nm² of its foreign elements on the face, through all the doses (in unlimited growth, the precursor's) of the last cycle, or of most of the last ones where they swing. One usually is after some dose, so a real film may be impure. Growth doesn't count as self-limited where a longer dose of the precursor, or of a co-reactant with Al or Zn, was found to raise the deposit steeply, to several layers. All four functionals put every checked deposition from a halide, a carbonyl or RuO4 too far uphill, by about half of its enthalpy's mean size, so a lack of growth, or etching, may be false even where they agree. This model missed our pass mark against published processes (70% of each outcome right, and temperatures within 50 K, better than guessing their median and 75% in order). So did an earlier version, whose cases guided its changes. It ran at its own doses, on flat faces, and is fitted to no case, but wasn't built blind to any. Growth counted, self-limited or not, at any temperature that the paper tried, unless one foreign solid stayed favoured. The figures are rev-vdW-DF2's. Its new cases are too few for a pass. Of 6 processes that grew the metal, it grew it in 3, but all of those are just old cases with one more dose. In 6 that grew an oxide or a nitride, it grew no metal, but nothing else either. For 7 precursors, its temperatures of decomposition were a mean 219 K from the published ones (42% of the absolute temperature; +162 K with its sign), or 120 K (23%; +40 K) if their carbon can become graphite, against 85 K for guessing their median. Many of the published ones are only upper bounds, and one is disputed. On the old cases, which are no test of the changes, it grew the metal in 19 of the 24 that did (RPBE in 4, and rev-vdW-DF2 in 2 if every adsorbate crowds every other), and wrongly in 3 of the 11 that didn't. It was off by 78 K (16%; +58 K) in 18 lowest reported temperatures of growth, against 47 K for guessing, and by 267 K (50%; +255 K) in 8 of decomposition, or 126 K (24%; +37 K) with graphite, against 86 K. Most of the processes that grew the metal burn the ligands of Ru, Rh or Ir, and none confirms the model's growth from a chloride, or of a silicide or an aluminide. The model also missed our pass mark on published processes for Co, Cu, Ni, Pt, W and four nitrides, with no silicide or aluminide among them. They were listed beforehand, but the model was then changed after runs on closely related cycles, and a few weren't calculated. In rev-vdW-DF2 it grew the metal in 13 of 15 that did (7 if every adsorbate crowds every other, and 4 in RPBE), though two of those were only a Cu precursor's own decomposition. The count stayed at 13 until more of nitrogen's steps were added, which made it 14, but that came after these results had been seen, so the gain is no test. It grew the metal in just 2 of 12 more that had been set aside as poorer tests. It grew a conducting nitride in 2 of 10 that did, and only from 450 °C. Of 28 that gave an oxide, another nitride or nothing, it wrongly grew the conductor in 11 (4 with that crowding), and nothing in 14. With O₂ or O₃ as the only co-reactant, all 12 processes of Co, Cu, Ni and W really gave oxides, but it gave the metal in 7. It was off by a mean 122 K (23% of the absolute temperature; +89 K with its sign) in 11 lowest reported temperatures of growth, most of all on the nitrides, against 79 K for guessing their median. In 11 temperatures of decomposition, many only bounds and none on Cu or Ni, it was off by 264 K (51%; +264 K), or 135 K (26%; +84 K) with graphite, against 66 K."], "members": [{"member": "Cu(P(CH3)3)(acac)", "note": "None up to 923 K in RPBE. Perhaps lower in rev-vdW-DF2, r²SCAN+rVV10 and optB88-vdW. The precursor's carbon has no sink in the model's main runs, so any that stays shuts the face, and limits the growth by assumption. A lack of deposition by the precursor alone, or a window's upper end, is therefore no sign that it's stable. In the other limit, if its carbon can also become graphite with no barrier, which may be too easy, the precursor alone first goes on depositing at 50 °C in rev-vdW-DF2. Only bare C atoms and chains become graphite, so any other fragments can jam the face, and delay that by over 100 K. Only thresholds tell the two apart, so it may still rise in step with the dose. At 250 to 275 and 350 °C in rev-vdW-DF2 the cycles don't settle, but swing, and their mean is given. Such swings need the model's uniform layer, and may not be real.", "rev-vdW-DF2": 323.0, "r²SCAN+rVV10": 323.0, "optB88-vdW": 323.0}, {"member": "Cu(acac)2", "note": "None up to 923 K in rev-vdW-DF2 and RPBE. The cycles already deposit from 498 K in rev-vdW-DF2 (solid C), and only the favouring of that solid keeps this from counting. How much of it would form wasn't calculated. As the precursor lands, a ligand already lets go of much of its hold on the metal, so its binding includes that, and its first barriers aren't those of the whole molecule. Whether a search finds such a form is partly chance, and can make similar precursors' binding differ by over 2 eV. The precursor's carbon has no sink in the model's main runs, so any that stays shuts the face, and limits the growth by assumption. A lack of deposition by the precursor alone, or a window's upper end, is therefore no sign that it's stable. In the other limit, if its carbon can also become graphite with no barrier, which may be too easy, the precursor alone first goes on depositing at 450 °C in rev-vdW-DF2. Only bare C atoms and chains become graphite, so any other fragments can jam the face, and delay that by over 100 K. At 250 to 275 and 350 °C in rev-vdW-DF2; 350 and 400 °C in optB88-vdW the cycles don't settle, but swing, and their mean is given. Such swings need the model's uniform layer, and may not be real.", "optB88-vdW": 348.0}, {"member": "Cu(dmap)2", "note": "None up to 923 K in RPBE. Perhaps lower in rev-vdW-DF2, r²SCAN+rVV10 and optB88-vdW. As the precursor lands, a ligand already lets go of much of its hold on the metal, so its binding includes that, and its first barriers aren't those of the whole molecule. Whether a search finds such a form is partly chance, and can make similar precursors' binding differ by over 2 eV. The precursor's carbon has no sink in the model's main runs, so any that stays shuts the face, and limits the growth by assumption. A lack of deposition by the precursor alone, or a window's upper end, is therefore no sign that it's stable. In the other limit, if its carbon can also become graphite with no barrier, which may be too easy, the precursor alone first goes on depositing at 50 °C in rev-vdW-DF2. Only bare C atoms and chains become graphite, so any other fragments can jam the face, and delay that by over 100 K.", "rev-vdW-DF2": 323.0, "r²SCAN+rVV10": 323.0, "optB88-vdW": 323.0}, {"member": "Cu(hfac)(cod)", "note": "None up to 923 K in RPBE. Perhaps lower in rev-vdW-DF2 and optB88-vdW. As the precursor lands, a ligand already lets go of much of its hold on the metal, so its binding includes that, and its first barriers aren't those of the whole molecule. Whether a search finds such a form is partly chance, and can make similar precursors' binding differ by over 2 eV. The precursor's carbon has no sink in the model's main runs, so any that stays shuts the face, and limits the growth by assumption. A lack of deposition by the precursor alone, or a window's upper end, is therefore no sign that it's stable. In the other limit, if its carbon can also become graphite with no barrier, which may be too easy, the precursor alone first goes on depositing at 50 °C in rev-vdW-DF2. Only bare C atoms and chains become graphite, so any other fragments can jam the face, and delay that by over 100 K. Only thresholds tell the two apart, so it may still rise in step with the dose. At 375 °C in rev-vdW-DF2 the cycles don't settle, but swing, and their mean is given. Such swings need the model's uniform layer, and may not be real.", "rev-vdW-DF2": 323.0, "r²SCAN+rVV10": 348.0, "optB88-vdW": 323.0}, {"member": "Cu(hfac)(vtms)", "note": "None up to 923 K in rev-vdW-DF2, r²SCAN+rVV10 and RPBE. How much of it would form wasn't calculated. The precursor's carbon has no sink in the model's main runs, so any that stays shuts the face, and limits the growth by assumption. A lack of deposition by the precursor alone, or a window's upper end, is therefore no sign that it's stable. Other residues, or fragments that don't reach bare C, can still shut the face, so that is no sign of stability either. At 375 °C in rev-vdW-DF2 the cycles don't settle, but swing, and their mean is given. Such swings need the model's uniform layer, and may not be real.", "optB88-vdW": 373.0}, {"member": "Cu(hfac)2", "note": "None up to 923 K in rev-vdW-DF2, r²SCAN+rVV10 and RPBE. How much of it would form wasn't calculated. As the precursor lands, a ligand already lets go of much of its hold on the metal, so its binding includes that, and its first barriers aren't those of the whole molecule. Whether a search finds such a form is partly chance, and can make similar precursors' binding differ by over 2 eV. The precursor's carbon has no sink in the model's main runs, so any that stays shuts the face, and limits the growth by assumption. A lack of deposition by the precursor alone, or a window's upper end, is therefore no sign that it's stable. Other residues, or fragments that don't reach bare C, can still shut the face, so that is no sign of stability either. ", "optB88-vdW": 348.0}, {"member": "[Cu(Me-amd)]2", "note": "None up to 923 K in RPBE. The cycles already deposit from 698 K in RPBE (solid C), and only the favouring of that solid keeps this from counting. How much of it would form wasn't calculated. As the precursor lands, a ligand already lets go of much of its hold on the metal, so its binding includes that, and its first barriers aren't those of the whole molecule. Whether a search finds such a form is partly chance, and can make similar precursors' binding differ by over 2 eV. The precursor's carbon has no sink in the model's main runs, so any that stays shuts the face, and limits the growth by assumption. A lack of deposition by the precursor alone, or a window's upper end, is therefore no sign that it's stable. In the other limit, if its carbon can also become graphite with no barrier, which may be too easy, the precursor alone first goes on depositing at 125 °C in rev-vdW-DF2. Only bare C atoms and chains become graphite, so any other fragments can jam the face, and delay that by over 100 K.", "rev-vdW-DF2": 373.0, "r²SCAN+rVV10": 348.0, "optB88-vdW": 348.0}, {"member": "[Cu(iPr-amd)]2", "note": "None up to 923 K in RPBE. Perhaps lower in rev-vdW-DF2 and r²SCAN+rVV10. With shared crowding, 348 K. As the precursor lands, a ligand already lets go of much of its hold on the metal, so its binding includes that, and its first barriers aren't those of the whole molecule. Whether a search finds such a form is partly chance, and can make similar precursors' binding differ by over 2 eV. The precursor's carbon has no sink in the model's main runs, so any that stays shuts the face, and limits the growth by assumption. A lack of deposition by the precursor alone, or a window's upper end, is therefore no sign that it's stable. In the other limit, if its carbon can also become graphite with no barrier, which may be too easy, the precursor alone first goes on depositing at 50 °C in rev-vdW-DF2. Only bare C atoms and chains become graphite, so any other fragments can jam the face, and delay that by over 100 K.", "rev-vdW-DF2": 323.0, "r²SCAN+rVV10": 323.0, "optB88-vdW": 348.0}, {"member": "[CuCl]3", "note": "Perhaps lower in r²SCAN+rVV10 and optB88-vdW. The model keeps such atoms on top, for another dose to remove, so a real film may be less pure, or that solid. For this halide the functionals may err downhill. rev-vdW-DF2's enthalpy of 1/4 [CuCl]4(g) → Cu(s) + 1/2 Cl2(g) at 25 °C is 0.72 eV, 28% under ωB97M-V's 1.00 (which uses the metal's measured sublimation), and optB88-vdW's is near it. So their growth, above all by the precursor alone, may be false or begin too cold. In rev-vdW-DF2 CuCl's dose is over 10,000 times its vapour pressure at 50 °C, so it would probably just condense there. The model doesn't let it, so any growth there may be false. At 350 to 400 °C in rev-vdW-DF2; 300 to 325 °C in r²SCAN+rVV10; 350 to 400 °C in optB88-vdW growth counts as unlimited only because it's over 30 atoms a nm². It may be saturated, since one layer of Al can reduce about 70 of a monohalide.", "rev-vdW-DF2": 348.0, "r²SCAN+rVV10": 323.0, "optB88-vdW": 323.0, "RPBE": 548.0}, {"member": "[CuI]3", "note": "Perhaps lower in r²SCAN+rVV10. With shared crowding, 573 K. The model keeps such atoms on top, for another dose to remove, so a real film may be less pure, or that solid. For this halide the functionals may err downhill. rev-vdW-DF2's enthalpy of 1/4 [CuI]4(g) → Cu(s) + 1/2 I2(g) at 25 °C is 0.16 eV, 62% under ωB97M-V's 0.42 (which uses the metal's measured sublimation), and optB88-vdW's is near it. So their growth, above all by the precursor alone, may be false or begin too cold. The model doesn't let it, so any growth there may be false. At 350 °C in rev-vdW-DF2; 300 to 325 °C in r²SCAN+rVV10; 350 °C in optB88-vdW growth counts as unlimited only because it's over 30 atoms a nm². It may be saturated, since one layer of Al can reduce about 70 of a monohalide.", "rev-vdW-DF2": 373.0, "r²SCAN+rVV10": 323.0, "optB88-vdW": 373.0, "RPBE": 548.0}]}, {"quantity": "the lowest temperature at which the precursor by itself goes on depositing its metal, or a carbide, nitride, oxide or phosphide of it, in K", "methods_and_checks": ["Doses are 10 Pa of the precursor for 2 s and 100 Pa of each co-reactant for 10 s. optB88-vdW is close kin to rev-vdW-DF2, and RPBE has no dispersion, which can give a molecule a false barrier to landing. The model has only the film's own surface and buries free carbon only where a quantity says so, so it can miss the decomposition that ends a real window. It assumes that by-products never return, so that an uphill cycle can run, that a dose of Si or B limits itself, and that just one layer of a compound film can react in a cycle, and mixes freely. It also assumes that H and a co-reactant's own species don't crowd the precursor's, though in DFT's layers they do. Many windows rest on that, so a note gives rev-vdW-DF2's value with shared crowding where it differs. Each cycle has its own list of steps, whose choice can change a carbon-bearing precursor's growth hundreds of times, and decide whether there is any. A full layer can jam, since a step's products need their whole size in it, which can give a false lack of growth. Growth counts as the film's where it's near its composition, the precursor doesn't go on depositing with its residues, and no one foreign solid stays favoured, with over one atom a nm² of its foreign elements on the face, through all the doses (in unlimited growth, the precursor's) of the last cycle, or of most of the last ones where they swing. One usually is after some dose, so a real film may be impure. Growth doesn't count as self-limited where a longer dose of the precursor, or of a co-reactant with Al or Zn, was found to raise the deposit steeply, to several layers. All four functionals put every checked deposition from a halide, a carbonyl or RuO4 too far uphill, by about half of its enthalpy's mean size, so a lack of growth, or etching, may be false even where they agree. This model missed our pass mark against published processes (70% of each outcome right, and temperatures within 50 K, better than guessing their median and 75% in order). So did an earlier version, whose cases guided its changes. It ran at its own doses, on flat faces, and is fitted to no case, but wasn't built blind to any. Growth counted, self-limited or not, at any temperature that the paper tried, unless one foreign solid stayed favoured. The figures are rev-vdW-DF2's. Its new cases are too few for a pass. Of 6 processes that grew the metal, it grew it in 3, but all of those are just old cases with one more dose. In 6 that grew an oxide or a nitride, it grew no metal, but nothing else either. For 7 precursors, its temperatures of decomposition were a mean 219 K from the published ones (42% of the absolute temperature; +162 K with its sign), or 120 K (23%; +40 K) if their carbon can become graphite, against 85 K for guessing their median. Many of the published ones are only upper bounds, and one is disputed. On the old cases, which are no test of the changes, it grew the metal in 19 of the 24 that did (RPBE in 4, and rev-vdW-DF2 in 2 if every adsorbate crowds every other), and wrongly in 3 of the 11 that didn't. It was off by 78 K (16%; +58 K) in 18 lowest reported temperatures of growth, against 47 K for guessing, and by 267 K (50%; +255 K) in 8 of decomposition, or 126 K (24%; +37 K) with graphite, against 86 K. Most of the processes that grew the metal burn the ligands of Ru, Rh or Ir, and none confirms the model's growth from a chloride, or of a silicide or an aluminide. The model also missed our pass mark on published processes for Co, Cu, Ni, Pt, W and four nitrides, with no silicide or aluminide among them. They were listed beforehand, but the model was then changed after runs on closely related cycles, and a few weren't calculated. In rev-vdW-DF2 it grew the metal in 13 of 15 that did (7 if every adsorbate crowds every other, and 4 in RPBE), though two of those were only a Cu precursor's own decomposition. The count stayed at 13 until more of nitrogen's steps were added, which made it 14, but that came after these results had been seen, so the gain is no test. It grew the metal in just 2 of 12 more that had been set aside as poorer tests. It grew a conducting nitride in 2 of 10 that did, and only from 450 °C. Of 28 that gave an oxide, another nitride or nothing, it wrongly grew the conductor in 11 (4 with that crowding), and nothing in 14. With O₂ or O₃ as the only co-reactant, all 12 processes of Co, Cu, Ni and W really gave oxides, but it gave the metal in 7. It was off by a mean 122 K (23% of the absolute temperature; +89 K with its sign) in 11 lowest reported temperatures of growth, most of all on the nitrides, against 79 K for guessing their median. In 11 temperatures of decomposition, many only bounds and none on Cu or Ni, it was off by 264 K (51%; +264 K), or 135 K (26%; +84 K) with graphite, against 66 K."], "members": [{"member": "Cu(P(CH3)3)(acac)", "note": "No temperature can be given in RPBE. Perhaps lower in rev-vdW-DF2, r²SCAN+rVV10 and optB88-vdW. The precursor's carbon has no sink in the model's main runs, so any that stays shuts the face, and limits the growth by assumption. A lack of deposition by the precursor alone, or a window's upper end, is therefore no sign that it's stable. In the other limit, if its carbon can also become graphite with no barrier, which may be too easy, the precursor alone first goes on depositing at 50 °C in rev-vdW-DF2. Only bare C atoms and chains become graphite, so any other fragments can jam the face, and delay that by over 100 K.", "rev-vdW-DF2": 323.0, "r²SCAN+rVV10": 323.0, "optB88-vdW": 323.0}, {"member": "Cu(acac)2", "note": "No temperature can be given in RPBE. With shared crowding, none. As the precursor lands, a ligand already lets go of much of its hold on the metal, so its binding includes that, and its first barriers aren't those of the whole molecule. Whether a search finds such a form is partly chance, and can make similar precursors' binding differ by over 2 eV. The precursor's carbon has no sink in the model's main runs, so any that stays shuts the face, and limits the growth by assumption. A lack of deposition by the precursor alone, or a window's upper end, is therefore no sign that it's stable. In the other limit, if its carbon can also become graphite with no barrier, which may be too easy, the precursor alone first goes on depositing at 450 °C in rev-vdW-DF2. Only bare C atoms and chains become graphite, so any other fragments can jam the face, and delay that by over 100 K.", "rev-vdW-DF2": 923.0, "r²SCAN+rVV10": 923.0, "optB88-vdW": 923.0}, {"member": "Cu(dmap)2", "note": "No temperature can be given in RPBE. Perhaps lower in rev-vdW-DF2, r²SCAN+rVV10 and optB88-vdW. As the precursor lands, a ligand already lets go of much of its hold on the metal, so its binding includes that, and its first barriers aren't those of the whole molecule. Whether a search finds such a form is partly chance, and can make similar precursors' binding differ by over 2 eV. The precursor's carbon has no sink in the model's main runs, so any that stays shuts the face, and limits the growth by assumption. A lack of deposition by the precursor alone, or a window's upper end, is therefore no sign that it's stable. In the other limit, if its carbon can also become graphite with no barrier, which may be too easy, the precursor alone first goes on depositing at 50 °C in rev-vdW-DF2. Only bare C atoms and chains become graphite, so any other fragments can jam the face, and delay that by over 100 K.", "rev-vdW-DF2": 323.0, "r²SCAN+rVV10": 323.0, "optB88-vdW": 323.0}, {"member": "Cu(hfac)(cod)", "note": "No temperature can be given in RPBE. Perhaps lower in rev-vdW-DF2, r²SCAN+rVV10 and optB88-vdW. As the precursor lands, a ligand already lets go of much of its hold on the metal, so its binding includes that, and its first barriers aren't those of the whole molecule. Whether a search finds such a form is partly chance, and can make similar precursors' binding differ by over 2 eV. The precursor's carbon has no sink in the model's main runs, so any that stays shuts the face, and limits the growth by assumption. A lack of deposition by the precursor alone, or a window's upper end, is therefore no sign that it's stable. In the other limit, if its carbon can also become graphite with no barrier, which may be too easy, the precursor alone first goes on depositing at 50 °C in rev-vdW-DF2. Only bare C atoms and chains become graphite, so any other fragments can jam the face, and delay that by over 100 K.", "rev-vdW-DF2": 323.0, "r²SCAN+rVV10": 323.0, "optB88-vdW": 323.0}, {"member": "Cu(hfac)(vtms)", "note": "No temperature can be given in rev-vdW-DF2, r²SCAN+rVV10, optB88-vdW and RPBE. The precursor's carbon has no sink in the model's main runs, so any that stays shuts the face, and limits the growth by assumption. A lack of deposition by the precursor alone, or a window's upper end, is therefore no sign that it's stable. Other residues, or fragments that don't reach bare C, can still shut the face, so that is no sign of stability either."}, {"member": "Cu(hfac)2", "note": "No temperature can be given in rev-vdW-DF2, r²SCAN+rVV10, optB88-vdW and RPBE. As the precursor lands, a ligand already lets go of much of its hold on the metal, so its binding includes that, and its first barriers aren't those of the whole molecule. Whether a search finds such a form is partly chance, and can make similar precursors' binding differ by over 2 eV. The precursor's carbon has no sink in the model's main runs, so any that stays shuts the face, and limits the growth by assumption. A lack of deposition by the precursor alone, or a window's upper end, is therefore no sign that it's stable. Other residues, or fragments that don't reach bare C, can still shut the face, so that is no sign of stability either."}, {"member": "[Cu(Me-amd)]2", "note": "As the precursor lands, a ligand already lets go of much of its hold on the metal, so its binding includes that, and its first barriers aren't those of the whole molecule. Whether a search finds such a form is partly chance, and can make similar precursors' binding differ by over 2 eV. The precursor's carbon has no sink in the model's main runs, so any that stays shuts the face, and limits the growth by assumption. A lack of deposition by the precursor alone, or a window's upper end, is therefore no sign that it's stable. In the other limit, if its carbon can also become graphite with no barrier, which may be too easy, the precursor alone first goes on depositing at 125 °C in rev-vdW-DF2. Only bare C atoms and chains become graphite, so any other fragments can jam the face, and delay that by over 100 K.", "r²SCAN+rVV10": 348.0, "RPBE": 698.0}, {"member": "[Cu(iPr-amd)]2", "note": "No temperature can be given in RPBE. Perhaps lower in rev-vdW-DF2, r²SCAN+rVV10 and optB88-vdW. As the precursor lands, a ligand already lets go of much of its hold on the metal, so its binding includes that, and its first barriers aren't those of the whole molecule. Whether a search finds such a form is partly chance, and can make similar precursors' binding differ by over 2 eV. The precursor's carbon has no sink in the model's main runs, so any that stays shuts the face, and limits the growth by assumption. A lack of deposition by the precursor alone, or a window's upper end, is therefore no sign that it's stable. In the other limit, if its carbon can also become graphite with no barrier, which may be too easy, the precursor alone first goes on depositing at 50 °C in rev-vdW-DF2. Only bare C atoms and chains become graphite, so any other fragments can jam the face, and delay that by over 100 K.", "rev-vdW-DF2": 323.0, "r²SCAN+rVV10": 323.0, "optB88-vdW": 323.0}, {"member": "[CuCl]3", "note": "None up to 923 K in RPBE. For this halide the functionals may err downhill. rev-vdW-DF2's enthalpy of 1/4 [CuCl]4(g) → Cu(s) + 1/2 Cl2(g) at 25 °C is 0.72 eV, 28% under ωB97M-V's 1.00 (which uses the metal's measured sublimation), and optB88-vdW's is near it. So their growth, above all by the precursor alone, may be false or begin too cold. In rev-vdW-DF2 CuCl's dose is over 10,000 times its vapour pressure at 50 °C, so it would probably just condense there. The model doesn't let it, so any growth there may be false.", "rev-vdW-DF2": 773.0, "r²SCAN+rVV10": 798.0, "optB88-vdW": 798.0}, {"member": "[CuI]3", "note": "For this halide the functionals may err downhill. rev-vdW-DF2's enthalpy of 1/4 [CuI]4(g) → Cu(s) + 1/2 I2(g) at 25 °C is 0.16 eV, 62% under ωB97M-V's 0.42 (which uses the metal's measured sublimation), and optB88-vdW's is near it. So their growth, above all by the precursor alone, may be false or begin too cold. The model doesn't let it, so any growth there may be false.", "rev-vdW-DF2": 598.0, "r²SCAN+rVV10": 673.0, "optB88-vdW": 598.0, "RPBE": 548.0}]}, {"quantity": "the lowest temperature at which one dose of the precursor by itself leaves a C atom a nm² in broken ligands, in K", "methods_and_checks": ["Doses are 10 Pa of the precursor for 2 s and 100 Pa of each co-reactant for 10 s. optB88-vdW is close kin to rev-vdW-DF2, and RPBE has no dispersion, which can give a molecule a false barrier to landing. The model has only the film's own surface and buries free carbon only where a quantity says so, so it can miss the decomposition that ends a real window. It assumes that by-products never return, so that an uphill cycle can run, that a dose of Si or B limits itself, and that just one layer of a compound film can react in a cycle, and mixes freely. It also assumes that H and a co-reactant's own species don't crowd the precursor's, though in DFT's layers they do. Many windows rest on that, so a note gives rev-vdW-DF2's value with shared crowding where it differs. Each cycle has its own list of steps, whose choice can change a carbon-bearing precursor's growth hundreds of times, and decide whether there is any. A full layer can jam, since a step's products need their whole size in it, which can give a false lack of growth. Growth counts as the film's where it's near its composition, the precursor doesn't go on depositing with its residues, and no one foreign solid stays favoured, with over one atom a nm² of its foreign elements on the face, through all the doses (in unlimited growth, the precursor's) of the last cycle, or of most of the last ones where they swing. One usually is after some dose, so a real film may be impure. Growth doesn't count as self-limited where a longer dose of the precursor, or of a co-reactant with Al or Zn, was found to raise the deposit steeply, to several layers. All four functionals put every checked deposition from a halide, a carbonyl or RuO4 too far uphill, by about half of its enthalpy's mean size, so a lack of growth, or etching, may be false even where they agree. This model missed our pass mark against published processes (70% of each outcome right, and temperatures within 50 K, better than guessing their median and 75% in order). So did an earlier version, whose cases guided its changes. It ran at its own doses, on flat faces, and is fitted to no case, but wasn't built blind to any. Growth counted, self-limited or not, at any temperature that the paper tried, unless one foreign solid stayed favoured. The figures are rev-vdW-DF2's. Its new cases are too few for a pass. Of 6 processes that grew the metal, it grew it in 3, but all of those are just old cases with one more dose. In 6 that grew an oxide or a nitride, it grew no metal, but nothing else either. For 7 precursors, its temperatures of decomposition were a mean 219 K from the published ones (42% of the absolute temperature; +162 K with its sign), or 120 K (23%; +40 K) if their carbon can become graphite, against 85 K for guessing their median. Many of the published ones are only upper bounds, and one is disputed. On the old cases, which are no test of the changes, it grew the metal in 19 of the 24 that did (RPBE in 4, and rev-vdW-DF2 in 2 if every adsorbate crowds every other), and wrongly in 3 of the 11 that didn't. It was off by 78 K (16%; +58 K) in 18 lowest reported temperatures of growth, against 47 K for guessing, and by 267 K (50%; +255 K) in 8 of decomposition, or 126 K (24%; +37 K) with graphite, against 86 K. Most of the processes that grew the metal burn the ligands of Ru, Rh or Ir, and none confirms the model's growth from a chloride, or of a silicide or an aluminide. The model also missed our pass mark on published processes for Co, Cu, Ni, Pt, W and four nitrides, with no silicide or aluminide among them. They were listed beforehand, but the model was then changed after runs on closely related cycles, and a few weren't calculated. In rev-vdW-DF2 it grew the metal in 13 of 15 that did (7 if every adsorbate crowds every other, and 4 in RPBE), though two of those were only a Cu precursor's own decomposition. The count stayed at 13 until more of nitrogen's steps were added, which made it 14, but that came after these results had been seen, so the gain is no test. It grew the metal in just 2 of 12 more that had been set aside as poorer tests. It grew a conducting nitride in 2 of 10 that did, and only from 450 °C. Of 28 that gave an oxide, another nitride or nothing, it wrongly grew the conductor in 11 (4 with that crowding), and nothing in 14. With O₂ or O₃ as the only co-reactant, all 12 processes of Co, Cu, Ni and W really gave oxides, but it gave the metal in 7. It was off by a mean 122 K (23% of the absolute temperature; +89 K with its sign) in 11 lowest reported temperatures of growth, most of all on the nitrides, against 79 K for guessing their median. In 11 temperatures of decomposition, many only bounds and none on Cu or Ni, it was off by 264 K (51%; +264 K), or 135 K (26%; +84 K) with graphite, against 66 K."], "members": [{"member": "Cu(P(CH3)3)(acac)", "note": "None up to 923 K in RPBE. Perhaps lower in r²SCAN+rVV10. The precursor's carbon has no sink in the model's main runs, so any that stays shuts the face, and limits the growth by assumption. A lack of deposition by the precursor alone, or a window's upper end, is therefore no sign that it's stable. In the other limit, if its carbon can also become graphite with no barrier, which may be too easy, the precursor alone first goes on depositing at 50 °C in rev-vdW-DF2. Only bare C atoms and chains become graphite, so any other fragments can jam the face, and delay that by over 100 K.", "r²SCAN+rVV10": 323.0, "optB88-vdW": 448.0}, {"member": "Cu(acac)2", "note": "None up to 923 K in RPBE. Perhaps lower in r²SCAN+rVV10. As the precursor lands, a ligand already lets go of much of its hold on the metal, so its binding includes that, and its first barriers aren't those of the whole molecule. Whether a search finds such a form is partly chance, and can make similar precursors' binding differ by over 2 eV. The precursor's carbon has no sink in the model's main runs, so any that stays shuts the face, and limits the growth by assumption. A lack of deposition by the precursor alone, or a window's upper end, is therefore no sign that it's stable. In the other limit, if its carbon can also become graphite with no barrier, which may be too easy, the precursor alone first goes on depositing at 450 °C in rev-vdW-DF2. Only bare C atoms and chains become graphite, so any other fragments can jam the face, and delay that by over 100 K.", "r²SCAN+rVV10": 323.0, "optB88-vdW": 448.0}, {"member": "Cu(dmap)2", "note": "None up to 923 K in rev-vdW-DF2, optB88-vdW and RPBE. As the precursor lands, a ligand already lets go of much of its hold on the metal, so its binding includes that, and its first barriers aren't those of the whole molecule. Whether a search finds such a form is partly chance, and can make similar precursors' binding differ by over 2 eV. The precursor's carbon has no sink in the model's main runs, so any that stays shuts the face, and limits the growth by assumption. A lack of deposition by the precursor alone, or a window's upper end, is therefore no sign that it's stable. In the other limit, if its carbon can also become graphite with no barrier, which may be too easy, the precursor alone first goes on depositing at 50 °C in rev-vdW-DF2. Only bare C atoms and chains become graphite, so any other fragments can jam the face, and delay that by over 100 K.", "r²SCAN+rVV10": 698.0}, {"member": "Cu(hfac)(cod)", "note": "None up to 923 K in RPBE. As the precursor lands, a ligand already lets go of much of its hold on the metal, so its binding includes that, and its first barriers aren't those of the whole molecule. Whether a search finds such a form is partly chance, and can make similar precursors' binding differ by over 2 eV. The precursor's carbon has no sink in the model's main runs, so any that stays shuts the face, and limits the growth by assumption. A lack of deposition by the precursor alone, or a window's upper end, is therefore no sign that it's stable. In the other limit, if its carbon can also become graphite with no barrier, which may be too easy, the precursor alone first goes on depositing at 50 °C in rev-vdW-DF2. Only bare C atoms and chains become graphite, so any other fragments can jam the face, and delay that by over 100 K.", "rev-vdW-DF2": 373.0, "r²SCAN+rVV10": 348.0}, {"member": "Cu(hfac)(vtms)", "note": "None up to 923 K in RPBE. The precursor's carbon has no sink in the model's main runs, so any that stays shuts the face, and limits the growth by assumption. A lack of deposition by the precursor alone, or a window's upper end, is therefore no sign that it's stable. Other residues, or fragments that don't reach bare C, can still shut the face, so that is no sign of stability either.", "rev-vdW-DF2": 373.0, "r²SCAN+rVV10": 348.0}, {"member": "Cu(hfac)2", "note": "None up to 923 K in RPBE. As the precursor lands, a ligand already lets go of much of its hold on the metal, so its binding includes that, and its first barriers aren't those of the whole molecule. Whether a search finds such a form is partly chance, and can make similar precursors' binding differ by over 2 eV. The precursor's carbon has no sink in the model's main runs, so any that stays shuts the face, and limits the growth by assumption. A lack of deposition by the precursor alone, or a window's upper end, is therefore no sign that it's stable. Other residues, or fragments that don't reach bare C, can still shut the face, so that is no sign of stability either.", "rev-vdW-DF2": 373.0, "r²SCAN+rVV10": 373.0}, {"member": "[Cu(Me-amd)]2", "note": "None up to 923 K in RPBE. As the precursor lands, a ligand already lets go of much of its hold on the metal, so its binding includes that, and its first barriers aren't those of the whole molecule. Whether a search finds such a form is partly chance, and can make similar precursors' binding differ by over 2 eV. The precursor's carbon has no sink in the model's main runs, so any that stays shuts the face, and limits the growth by assumption. A lack of deposition by the precursor alone, or a window's upper end, is therefore no sign that it's stable. In the other limit, if its carbon can also become graphite with no barrier, which may be too easy, the precursor alone first goes on depositing at 125 °C in rev-vdW-DF2. Only bare C atoms and chains become graphite, so any other fragments can jam the face, and delay that by over 100 K.", "r²SCAN+rVV10": 423.0, "optB88-vdW": 698.0}, {"member": "[Cu(iPr-amd)]2", "note": "Perhaps lower in rev-vdW-DF2 and r²SCAN+rVV10. As the precursor lands, a ligand already lets go of much of its hold on the metal, so its binding includes that, and its first barriers aren't those of the whole molecule. Whether a search finds such a form is partly chance, and can make similar precursors' binding differ by over 2 eV. The precursor's carbon has no sink in the model's main runs, so any that stays shuts the face, and limits the growth by assumption. A lack of deposition by the precursor alone, or a window's upper end, is therefore no sign that it's stable. In the other limit, if its carbon can also become graphite with no barrier, which may be too easy, the precursor alone first goes on depositing at 50 °C in rev-vdW-DF2. Only bare C atoms and chains become graphite, so any other fragments can jam the face, and delay that by over 100 K.", "rev-vdW-DF2": 323.0, "r²SCAN+rVV10": 323.0, "optB88-vdW": 348.0, "RPBE": 723.0}]}, {"quantity": "the lowest temperature at which the precursor by itself goes on depositing if its carbon can also become graphite with no barrier, in K", "methods_and_checks": ["Doses are 10 Pa of the precursor for 2 s and 100 Pa of each co-reactant for 10 s. optB88-vdW is close kin to rev-vdW-DF2, and RPBE has no dispersion, which can give a molecule a false barrier to landing. The model has only the film's own surface and buries free carbon only where a quantity says so, so it can miss the decomposition that ends a real window. It assumes that by-products never return, so that an uphill cycle can run, that a dose of Si or B limits itself, and that just one layer of a compound film can react in a cycle, and mixes freely. It also assumes that H and a co-reactant's own species don't crowd the precursor's, though in DFT's layers they do. Many windows rest on that, so a note gives rev-vdW-DF2's value with shared crowding where it differs. Each cycle has its own list of steps, whose choice can change a carbon-bearing precursor's growth hundreds of times, and decide whether there is any. A full layer can jam, since a step's products need their whole size in it, which can give a false lack of growth. Growth counts as the film's where it's near its composition, the precursor doesn't go on depositing with its residues, and no one foreign solid stays favoured, with over one atom a nm² of its foreign elements on the face, through all the doses (in unlimited growth, the precursor's) of the last cycle, or of most of the last ones where they swing. One usually is after some dose, so a real film may be impure. Growth doesn't count as self-limited where a longer dose of the precursor, or of a co-reactant with Al or Zn, was found to raise the deposit steeply, to several layers. All four functionals put every checked deposition from a halide, a carbonyl or RuO4 too far uphill, by about half of its enthalpy's mean size, so a lack of growth, or etching, may be false even where they agree. This model missed our pass mark against published processes (70% of each outcome right, and temperatures within 50 K, better than guessing their median and 75% in order). So did an earlier version, whose cases guided its changes. It ran at its own doses, on flat faces, and is fitted to no case, but wasn't built blind to any. Growth counted, self-limited or not, at any temperature that the paper tried, unless one foreign solid stayed favoured. The figures are rev-vdW-DF2's. Its new cases are too few for a pass. Of 6 processes that grew the metal, it grew it in 3, but all of those are just old cases with one more dose. In 6 that grew an oxide or a nitride, it grew no metal, but nothing else either. For 7 precursors, its temperatures of decomposition were a mean 219 K from the published ones (42% of the absolute temperature; +162 K with its sign), or 120 K (23%; +40 K) if their carbon can become graphite, against 85 K for guessing their median. Many of the published ones are only upper bounds, and one is disputed. On the old cases, which are no test of the changes, it grew the metal in 19 of the 24 that did (RPBE in 4, and rev-vdW-DF2 in 2 if every adsorbate crowds every other), and wrongly in 3 of the 11 that didn't. It was off by 78 K (16%; +58 K) in 18 lowest reported temperatures of growth, against 47 K for guessing, and by 267 K (50%; +255 K) in 8 of decomposition, or 126 K (24%; +37 K) with graphite, against 86 K. Most of the processes that grew the metal burn the ligands of Ru, Rh or Ir, and none confirms the model's growth from a chloride, or of a silicide or an aluminide. The model also missed our pass mark on published processes for Co, Cu, Ni, Pt, W and four nitrides, with no silicide or aluminide among them. They were listed beforehand, but the model was then changed after runs on closely related cycles, and a few weren't calculated. In rev-vdW-DF2 it grew the metal in 13 of 15 that did (7 if every adsorbate crowds every other, and 4 in RPBE), though two of those were only a Cu precursor's own decomposition. The count stayed at 13 until more of nitrogen's steps were added, which made it 14, but that came after these results had been seen, so the gain is no test. It grew the metal in just 2 of 12 more that had been set aside as poorer tests. It grew a conducting nitride in 2 of 10 that did, and only from 450 °C. Of 28 that gave an oxide, another nitride or nothing, it wrongly grew the conductor in 11 (4 with that crowding), and nothing in 14. With O₂ or O₃ as the only co-reactant, all 12 processes of Co, Cu, Ni and W really gave oxides, but it gave the metal in 7. It was off by a mean 122 K (23% of the absolute temperature; +89 K with its sign) in 11 lowest reported temperatures of growth, most of all on the nitrides, against 79 K for guessing their median. In 11 temperatures of decomposition, many only bounds and none on Cu or Ni, it was off by 264 K (51%; +264 K), or 135 K (26%; +84 K) with graphite, against 66 K."], "members": [{"member": "Cu(P(CH3)3)(acac)", "note": "No temperature can be given in RPBE. Perhaps lower in rev-vdW-DF2, r²SCAN+rVV10 and optB88-vdW. The precursor's carbon has no sink in the model's main runs, so any that stays shuts the face, and limits the growth by assumption. A lack of deposition by the precursor alone, or a window's upper end, is therefore no sign that it's stable. In the other limit, if its carbon can also become graphite with no barrier, which may be too easy, the precursor alone first goes on depositing at 50 °C in rev-vdW-DF2. Only bare C atoms and chains become graphite, so any other fragments can jam the face, and delay that by over 100 K.", "rev-vdW-DF2": 323.0, "r²SCAN+rVV10": 323.0, "optB88-vdW": 323.0}, {"member": "Cu(acac)2", "note": "No temperature can be given in RPBE. With shared crowding, 748 K. As the precursor lands, a ligand already lets go of much of its hold on the metal, so its binding includes that, and its first barriers aren't those of the whole molecule. Whether a search finds such a form is partly chance, and can make similar precursors' binding differ by over 2 eV. The precursor's carbon has no sink in the model's main runs, so any that stays shuts the face, and limits the growth by assumption. A lack of deposition by the precursor alone, or a window's upper end, is therefore no sign that it's stable. In the other limit, if its carbon can also become graphite with no barrier, which may be too easy, the precursor alone first goes on depositing at 450 °C in rev-vdW-DF2. Only bare C atoms and chains become graphite, so any other fragments can jam the face, and delay that by over 100 K.", "rev-vdW-DF2": 723.0, "r²SCAN+rVV10": 723.0, "optB88-vdW": 723.0}, {"member": "Cu(dmap)2", "note": "No temperature can be given in RPBE. Perhaps lower in rev-vdW-DF2, r²SCAN+rVV10 and optB88-vdW. As the precursor lands, a ligand already lets go of much of its hold on the metal, so its binding includes that, and its first barriers aren't those of the whole molecule. Whether a search finds such a form is partly chance, and can make similar precursors' binding differ by over 2 eV. The precursor's carbon has no sink in the model's main runs, so any that stays shuts the face, and limits the growth by assumption. A lack of deposition by the precursor alone, or a window's upper end, is therefore no sign that it's stable. In the other limit, if its carbon can also become graphite with no barrier, which may be too easy, the precursor alone first goes on depositing at 50 °C in rev-vdW-DF2. Only bare C atoms and chains become graphite, so any other fragments can jam the face, and delay that by over 100 K.", "rev-vdW-DF2": 323.0, "r²SCAN+rVV10": 323.0, "optB88-vdW": 323.0}, {"member": "Cu(hfac)(cod)", "note": "No temperature can be given in RPBE. Perhaps lower in rev-vdW-DF2, r²SCAN+rVV10 and optB88-vdW. As the precursor lands, a ligand already lets go of much of its hold on the metal, so its binding includes that, and its first barriers aren't those of the whole molecule. Whether a search finds such a form is partly chance, and can make similar precursors' binding differ by over 2 eV. The precursor's carbon has no sink in the model's main runs, so any that stays shuts the face, and limits the growth by assumption. A lack of deposition by the precursor alone, or a window's upper end, is therefore no sign that it's stable. In the other limit, if its carbon can also become graphite with no barrier, which may be too easy, the precursor alone first goes on depositing at 50 °C in rev-vdW-DF2. Only bare C atoms and chains become graphite, so any other fragments can jam the face, and delay that by over 100 K.", "rev-vdW-DF2": 323.0, "r²SCAN+rVV10": 323.0, "optB88-vdW": 323.0}, {"member": "Cu(hfac)(vtms)", "note": "No temperature can be given in rev-vdW-DF2, r²SCAN+rVV10, optB88-vdW and RPBE. The precursor's carbon has no sink in the model's main runs, so any that stays shuts the face, and limits the growth by assumption. A lack of deposition by the precursor alone, or a window's upper end, is therefore no sign that it's stable. Other residues, or fragments that don't reach bare C, can still shut the face, so that is no sign of stability either."}, {"member": "Cu(hfac)2", "note": "No temperature can be given in rev-vdW-DF2, r²SCAN+rVV10, optB88-vdW and RPBE. As the precursor lands, a ligand already lets go of much of its hold on the metal, so its binding includes that, and its first barriers aren't those of the whole molecule. Whether a search finds such a form is partly chance, and can make similar precursors' binding differ by over 2 eV. The precursor's carbon has no sink in the model's main runs, so any that stays shuts the face, and limits the growth by assumption. A lack of deposition by the precursor alone, or a window's upper end, is therefore no sign that it's stable. Other residues, or fragments that don't reach bare C, can still shut the face, so that is no sign of stability either."}, {"member": "[Cu(Me-amd)]2", "note": "As the precursor lands, a ligand already lets go of much of its hold on the metal, so its binding includes that, and its first barriers aren't those of the whole molecule. Whether a search finds such a form is partly chance, and can make similar precursors' binding differ by over 2 eV. The precursor's carbon has no sink in the model's main runs, so any that stays shuts the face, and limits the growth by assumption. A lack of deposition by the precursor alone, or a window's upper end, is therefore no sign that it's stable. In the other limit, if its carbon can also become graphite with no barrier, which may be too easy, the precursor alone first goes on depositing at 125 °C in rev-vdW-DF2. Only bare C atoms and chains become graphite, so any other fragments can jam the face, and delay that by over 100 K.", "r²SCAN+rVV10": 348.0, "RPBE": 698.0}, {"member": "[Cu(iPr-amd)]2", "note": "No temperature can be given in RPBE. Perhaps lower in rev-vdW-DF2, r²SCAN+rVV10 and optB88-vdW. As the precursor lands, a ligand already lets go of much of its hold on the metal, so its binding includes that, and its first barriers aren't those of the whole molecule. Whether a search finds such a form is partly chance, and can make similar precursors' binding differ by over 2 eV. The precursor's carbon has no sink in the model's main runs, so any that stays shuts the face, and limits the growth by assumption. A lack of deposition by the precursor alone, or a window's upper end, is therefore no sign that it's stable. In the other limit, if its carbon can also become graphite with no barrier, which may be too easy, the precursor alone first goes on depositing at 50 °C in rev-vdW-DF2. Only bare C atoms and chains become graphite, so any other fragments can jam the face, and delay that by over 100 K.", "rev-vdW-DF2": 323.0, "r²SCAN+rVV10": 323.0, "optB88-vdW": 323.0}]}, {"quantity": "the width of the film's window of self-limited growth up to 400 °C, in K (25 for each temperature in it)", "methods_and_checks": ["Doses are 10 Pa of the precursor for 2 s and 100 Pa of each co-reactant for 10 s. optB88-vdW is close kin to rev-vdW-DF2, and RPBE has no dispersion, which can give a molecule a false barrier to landing. The model has only the film's own surface and buries free carbon only where a quantity says so, so it can miss the decomposition that ends a real window. It assumes that by-products never return, so that an uphill cycle can run, that a dose of Si or B limits itself, and that just one layer of a compound film can react in a cycle, and mixes freely. It also assumes that H and a co-reactant's own species don't crowd the precursor's, though in DFT's layers they do. Many windows rest on that, so a note gives rev-vdW-DF2's value with shared crowding where it differs. Each cycle has its own list of steps, whose choice can change a carbon-bearing precursor's growth hundreds of times, and decide whether there is any. A full layer can jam, since a step's products need their whole size in it, which can give a false lack of growth. Growth counts as the film's where it's near its composition, the precursor doesn't go on depositing with its residues, and no one foreign solid stays favoured, with over one atom a nm² of its foreign elements on the face, through all the doses (in unlimited growth, the precursor's) of the last cycle, or of most of the last ones where they swing. One usually is after some dose, so a real film may be impure. Growth doesn't count as self-limited where a longer dose of the precursor, or of a co-reactant with Al or Zn, was found to raise the deposit steeply, to several layers. All four functionals put every checked deposition from a halide, a carbonyl or RuO4 too far uphill, by about half of its enthalpy's mean size, so a lack of growth, or etching, may be false even where they agree. This model missed our pass mark against published processes (70% of each outcome right, and temperatures within 50 K, better than guessing their median and 75% in order). So did an earlier version, whose cases guided its changes. It ran at its own doses, on flat faces, and is fitted to no case, but wasn't built blind to any. Growth counted, self-limited or not, at any temperature that the paper tried, unless one foreign solid stayed favoured. The figures are rev-vdW-DF2's. Its new cases are too few for a pass. Of 6 processes that grew the metal, it grew it in 3, but all of those are just old cases with one more dose. In 6 that grew an oxide or a nitride, it grew no metal, but nothing else either. For 7 precursors, its temperatures of decomposition were a mean 219 K from the published ones (42% of the absolute temperature; +162 K with its sign), or 120 K (23%; +40 K) if their carbon can become graphite, against 85 K for guessing their median. Many of the published ones are only upper bounds, and one is disputed. On the old cases, which are no test of the changes, it grew the metal in 19 of the 24 that did (RPBE in 4, and rev-vdW-DF2 in 2 if every adsorbate crowds every other), and wrongly in 3 of the 11 that didn't. It was off by 78 K (16%; +58 K) in 18 lowest reported temperatures of growth, against 47 K for guessing, and by 267 K (50%; +255 K) in 8 of decomposition, or 126 K (24%; +37 K) with graphite, against 86 K. Most of the processes that grew the metal burn the ligands of Ru, Rh or Ir, and none confirms the model's growth from a chloride, or of a silicide or an aluminide. The model also missed our pass mark on published processes for Co, Cu, Ni, Pt, W and four nitrides, with no silicide or aluminide among them. They were listed beforehand, but the model was then changed after runs on closely related cycles, and a few weren't calculated. In rev-vdW-DF2 it grew the metal in 13 of 15 that did (7 if every adsorbate crowds every other, and 4 in RPBE), though two of those were only a Cu precursor's own decomposition. The count stayed at 13 until more of nitrogen's steps were added, which made it 14, but that came after these results had been seen, so the gain is no test. It grew the metal in just 2 of 12 more that had been set aside as poorer tests. It grew a conducting nitride in 2 of 10 that did, and only from 450 °C. Of 28 that gave an oxide, another nitride or nothing, it wrongly grew the conductor in 11 (4 with that crowding), and nothing in 14. With O₂ or O₃ as the only co-reactant, all 12 processes of Co, Cu, Ni and W really gave oxides, but it gave the metal in 7. It was off by a mean 122 K (23% of the absolute temperature; +89 K with its sign) in 11 lowest reported temperatures of growth, most of all on the nitrides, against 79 K for guessing their median. In 11 temperatures of decomposition, many only bounds and none on Cu or Ni, it was off by 264 K (51%; +264 K), or 135 K (26%; +84 K) with graphite, against 66 K."], "members": [{"member": "Cu(P(CH3)3)(acac)", "note": "The precursor's carbon has no sink in the model's main runs, so any that stays shuts the face, and limits the growth by assumption. A lack of deposition by the precursor alone, or a window's upper end, is therefore no sign that it's stable. In the other limit, if its carbon can also become graphite with no barrier, which may be too easy, the precursor alone first goes on depositing at 50 °C in rev-vdW-DF2. Only bare C atoms and chains become graphite, so any other fragments can jam the face, and delay that by over 100 K. Only thresholds tell the two apart, so it may still rise in step with the dose. At 250 to 275 and 350 °C in rev-vdW-DF2 the cycles don't settle, but swing, and their mean is given. Such swings need the model's uniform layer, and may not be real.", "rev-vdW-DF2": 0.0, "r²SCAN+rVV10": 0.0, "RPBE": 0.0}, {"member": "Cu(acac)2", "note": "As the precursor lands, a ligand already lets go of much of its hold on the metal, so its binding includes that, and its first barriers aren't those of the whole molecule. Whether a search finds such a form is partly chance, and can make similar precursors' binding differ by over 2 eV. The precursor's carbon has no sink in the model's main runs, so any that stays shuts the face, and limits the growth by assumption. A lack of deposition by the precursor alone, or a window's upper end, is therefore no sign that it's stable. In the other limit, if its carbon can also become graphite with no barrier, which may be too easy, the precursor alone first goes on depositing at 450 °C in rev-vdW-DF2. Only bare C atoms and chains become graphite, so any other fragments can jam the face, and delay that by over 100 K. At 250 to 275 and 350 °C in rev-vdW-DF2; 350 and 400 °C in optB88-vdW the cycles don't settle, but swing, and their mean is given. Such swings need the model's uniform layer, and may not be real.", "rev-vdW-DF2": 0.0, "RPBE": 0.0}, {"member": "Cu(dmap)2", "note": "As the precursor lands, a ligand already lets go of much of its hold on the metal, so its binding includes that, and its first barriers aren't those of the whole molecule. Whether a search finds such a form is partly chance, and can make similar precursors' binding differ by over 2 eV. The precursor's carbon has no sink in the model's main runs, so any that stays shuts the face, and limits the growth by assumption. A lack of deposition by the precursor alone, or a window's upper end, is therefore no sign that it's stable. In the other limit, if its carbon can also become graphite with no barrier, which may be too easy, the precursor alone first goes on depositing at 50 °C in rev-vdW-DF2. Only bare C atoms and chains become graphite, so any other fragments can jam the face, and delay that by over 100 K.", "rev-vdW-DF2": 0.0, "r²SCAN+rVV10": 0.0, "optB88-vdW": 0.0, "RPBE": 0.0}, {"member": "Cu(hfac)(cod)", "note": "As the precursor lands, a ligand already lets go of much of its hold on the metal, so its binding includes that, and its first barriers aren't those of the whole molecule. Whether a search finds such a form is partly chance, and can make similar precursors' binding differ by over 2 eV. The precursor's carbon has no sink in the model's main runs, so any that stays shuts the face, and limits the growth by assumption. A lack of deposition by the precursor alone, or a window's upper end, is therefore no sign that it's stable. In the other limit, if its carbon can also become graphite with no barrier, which may be too easy, the precursor alone first goes on depositing at 50 °C in rev-vdW-DF2. Only bare C atoms and chains become graphite, so any other fragments can jam the face, and delay that by over 100 K. Only thresholds tell the two apart, so it may still rise in step with the dose. At 375 °C in rev-vdW-DF2 the cycles don't settle, but swing, and their mean is given. Such swings need the model's uniform layer, and may not be real.", "rev-vdW-DF2": 0.0, "r²SCAN+rVV10": 0.0, "optB88-vdW": 0.0, "RPBE": 0.0}, {"member": "Cu(hfac)(vtms)", "note": "The precursor's carbon has no sink in the model's main runs, so any that stays shuts the face, and limits the growth by assumption. A lack of deposition by the precursor alone, or a window's upper end, is therefore no sign that it's stable. Other residues, or fragments that don't reach bare C, can still shut the face, so that is no sign of stability either. At 375 °C in rev-vdW-DF2 the cycles don't settle, but swing, and their mean is given. Such swings need the model's uniform layer, and may not be real.", "rev-vdW-DF2": 0.0, "r²SCAN+rVV10": 0.0, "RPBE": 0.0}, {"member": "Cu(hfac)2", "note": "As the precursor lands, a ligand already lets go of much of its hold on the metal, so its binding includes that, and its first barriers aren't those of the whole molecule. Whether a search finds such a form is partly chance, and can make similar precursors' binding differ by over 2 eV. The precursor's carbon has no sink in the model's main runs, so any that stays shuts the face, and limits the growth by assumption. A lack of deposition by the precursor alone, or a window's upper end, is therefore no sign that it's stable. Other residues, or fragments that don't reach bare C, can still shut the face, so that is no sign of stability either. ", "rev-vdW-DF2": 0.0, "r²SCAN+rVV10": 0.0, "optB88-vdW": 50.0, "RPBE": 0.0}, {"member": "[Cu(Me-amd)]2", "note": "With shared crowding, 25 K. As the precursor lands, a ligand already lets go of much of its hold on the metal, so its binding includes that, and its first barriers aren't those of the whole molecule. Whether a search finds such a form is partly chance, and can make similar precursors' binding differ by over 2 eV. The precursor's carbon has no sink in the model's main runs, so any that stays shuts the face, and limits the growth by assumption. A lack of deposition by the precursor alone, or a window's upper end, is therefore no sign that it's stable. In the other limit, if its carbon can also become graphite with no barrier, which may be too easy, the precursor alone first goes on depositing at 125 °C in rev-vdW-DF2. Only bare C atoms and chains become graphite, so any other fragments can jam the face, and delay that by over 100 K.", "rev-vdW-DF2": 0.0, "RPBE": 0.0}, {"member": "[Cu(iPr-amd)]2", "note": "As the precursor lands, a ligand already lets go of much of its hold on the metal, so its binding includes that, and its first barriers aren't those of the whole molecule. Whether a search finds such a form is partly chance, and can make similar precursors' binding differ by over 2 eV. The precursor's carbon has no sink in the model's main runs, so any that stays shuts the face, and limits the growth by assumption. A lack of deposition by the precursor alone, or a window's upper end, is therefore no sign that it's stable. In the other limit, if its carbon can also become graphite with no barrier, which may be too easy, the precursor alone first goes on depositing at 50 °C in rev-vdW-DF2. Only bare C atoms and chains become graphite, so any other fragments can jam the face, and delay that by over 100 K.", "rev-vdW-DF2": 0.0, "r²SCAN+rVV10": 0.0, "optB88-vdW": 0.0, "RPBE": 0.0}, {"member": "[CuCl]3", "note": "With shared crowding, 225 K. The model keeps such atoms on top, for another dose to remove, so a real film may be less pure, or that solid. For this halide the functionals may err downhill. rev-vdW-DF2's enthalpy of 1/4 [CuCl]4(g) → Cu(s) + 1/2 Cl2(g) at 25 °C is 0.72 eV, 28% under ωB97M-V's 1.00 (which uses the metal's measured sublimation), and optB88-vdW's is near it. So their growth, above all by the precursor alone, may be false or begin too cold. In rev-vdW-DF2 CuCl's dose is over 10,000 times its vapour pressure at 50 °C, so it would probably just condense there. The model doesn't let it, so any growth there may be false. At 350 to 400 °C in rev-vdW-DF2; 300 to 325 °C in r²SCAN+rVV10; 350 to 400 °C in optB88-vdW growth counts as unlimited only because it's over 30 atoms a nm². It may be saturated, since one layer of Al can reduce about 70 of a monohalide.", "r²SCAN+rVV10": 125.0, "optB88-vdW": 225.0}, {"member": "[CuI]3", "note": "With shared crowding, 50 K. The model keeps such atoms on top, for another dose to remove, so a real film may be less pure, or that solid. For this halide the functionals may err downhill. rev-vdW-DF2's enthalpy of 1/4 [CuI]4(g) → Cu(s) + 1/2 I2(g) at 25 °C is 0.16 eV, 62% under ωB97M-V's 0.42 (which uses the metal's measured sublimation), and optB88-vdW's is near it. So their growth, above all by the precursor alone, may be false or begin too cold. The model doesn't let it, so any growth there may be false. At 350 °C in rev-vdW-DF2; 300 to 325 °C in r²SCAN+rVV10; 350 °C in optB88-vdW growth counts as unlimited only because it's over 30 atoms a nm². It may be saturated, since one layer of Al can reduce about 70 of a monohalide.", "RPBE": 0.0}]}]}